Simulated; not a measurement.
{"formula": "Na3Mo(PO4)2", "space_group": "P-3m1", "property": "magnetic ordering temperature, exchange couplings and magnons", "method": {"name": "r²SCAN+U (U = 2.7 eV on Mo) fit to collinear orders' energies, with a classical Monte Carlo", "program": "Our DFT code and UppASD 6.0.2", "known_error": "On oxides and fluorides with a U it was mostly too low, and came within a quarter of the measured ordering temperature for 7 of 9 in our first test but only 1 of 11 in a second, where it gave 0.1 to 2 times the measured one, and it was far too high for a ferromagnetic iodide."}, "notes": ["These values belong to the calculated collinear order, which may well not be the real one, and another order would have others.", "The couplings are from the energies of collinear orders, with the relaxed crystal held. 6 runs were made, in cells of up to 28 atoms. The k-meshes have 32 to 36 points.", "They are fitted to E = −Σ J e·e over pairs of unit vectors, so a positive J favours parallel spins. There are 3 couplings, out to 8.6 Å, which take in those of longer bonds. They have as many terms as there are energies, so nothing tests the fit.", "The model leaves out anisotropy, which can hold a collinear order against a small gain.", "The Curie–Weiss temperature is much rougher than an ordering temperature, and can have the wrong sign where couplings compete.", "A coupling's neighbours are the number of such pairs that an atom of its first site has, on average.", "With the same couplings, quantum spins S would have mean-field and Curie–Weiss temperatures (S + 1)/S times as large as these classical ones.", "With a U the couplings and magnons may still be too strong. Classical spins order too low, which can hide that in the temperature.", "The remaining notes are on the crystal's structure and ground state.", "In r²SCAN+U, our DFT code puts Mo₂O₃, of which our lists have no measured sample, 0.2 eV per Mo below a mixture of Mo and MoO₂, with the metal at its fitted energy. VASP, whose U acts on other orbitals, puts it 0.1 eV above. So the energy of a reaction in which trivalent Mo changes its valence is unsure by a few tenths of an eV per Mo, which can bear on the energy above the hull.", "The gap in r²SCAN+U may be too narrow, but a U on Mo or W can also open a gap in a crystal that is really a metal.", "r²SCAN+U can choose the wrong magnetic order, or give one to a crystal that really has none."], "caution": "Some of these results are doubtful; see the notes after them.", "structure": {"cell": {"a": 5.357, "c": 6.764}, "sites": [["Na", "1a", 0, 0, 0], ["Na", "2d", "1/3", "2/3", 0.3138], ["Mo", "1b", 0, 0, 0.5], ["P", "2d", "1/3", "2/3", 0.7766], ["O", "2d", "1/3", "2/3", 0.9966], ["O", "6i", 0.1779, 0.8221, 0.6917]], "relaxed_in": "r²SCAN+U (U = 2.7 eV on Mo)", "starting_structure": "a calculated one from the Alexandria database"}, "values": {"neel_temperature_K": null, "mean_field_temperature_K": null, "curie_weiss_temperature_K": -78, "model_keeps_the_order": false, "magnon_bandwidth_meV": null, "mean_spins_with_what_they_induce_μB": {"Mo": 3.0}, "chief_couplings": [{"pair": "Mo–Mo", "distance_Å": 5.36, "neighbours": 6, "spins": "67% opposed", "J_meV": -3.36}, {"pair": "Mo–Mo", "distance_Å": 6.76, "neighbours": 2, "spins": "parallel", "J_meV": 0.01}, {"pair": "Mo–Mo", "distance_Å": 8.63, "neighbours": 12, "spins": "67% opposed", "J_meV": 0.0}]}, "ground_state": {"method": "r²SCAN+U", "program": "our DFT code", "energy_above_hull_meV_per_atom": 24, "magnetic_order": "antiferromagnetic"}, "notes_on_the_results": {"notes": ["All of one atom's couplings add up to: Mo +6.74 meV. In such a sum each counts as positive where it favours this order. In the model, parallel spins lie 13 meV per spin above this order, with the structure held.", "Cooled in UppASD, the model ends in a spiral or canted state, 1.7 meV per spin below this order. That gain is 33.3% of the cooled state's energy. In that state the Mo–Mo pairs at 5.36 Å that are parallel in this order have a mean cosine of −0.50, and the Mo–Mo pairs at 5.36 Å that are opposed in this order have a mean cosine of −0.50.", "In a classical Monte Carlo (UppASD) the cooled state orders at 13 K, against 39 K in mean field. Since that state isn't the collinear order that was calculated, neither of its temperatures is given as a value. In one direction its order has next to no stiffness, since its layers or chains are hardly coupled or since couplings cancel, and a lone layer or chain of such spins never quite orders. So the Monte Carlo's figure is only an estimate: the temperature at which the order spreads across the finite sample that was simulated, or across one of its layers. Whether and where the real crystal orders would depend on its anisotropy and on quantum fluctuations, which are left out.", "The remaining notes are on the crystal's structure and ground state.", "A non-collinear magnetic order, of which none was calculated, is likely to be lower."]}, "run_times": {"this_property": ["Our DFT code, r²SCAN+U single point, 4 runs (28 atoms, spin-polarised): from 14 s (32 k-points) to 20 s (36 k-points) on 16 vCPUs (Intel Xeon), summing to 67 s.", "Our DFT code, r²SCAN+U single point, 2 runs (28 atoms, 36 k-points, spin-polarised): 23 to 26 s each on 4 vCPUs (Intel Xeon).", "UppASD, classical Heisenberg Monte Carlo temperature scan with the model's ground state (2 spins and 20 couplings per cell, supercells of some thousands of spins): 33 s on 16 vCPUs (Intel Xeon).", "Together these used 30 vCPU-minutes."]}}